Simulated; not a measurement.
{"formula": "Mg7Ga", "space_group": "P-6m2", "property": "optical response and colour of a metal", "method": {"name": "r²SCAN", "program": "dft", "known_error": "In our tests on 21 metals, its reflectance near 633 nm missed the measured one by 4 percentage points in the median, but by 19 to 28 in copper, TiN and AuAl₂, and in an earlier test by 38 in VN."}, "notes": ["The spectrum is that of independent particles, without local fields or spin–orbit coupling. The free electrons' damping isn't calculated, but taken as 0.1 eV. The transitions between bands are smeared by 0.1 eV, and their lifetimes, which would smooth peaks and dips, are left out.", "A reflectance is a flat surface's at normal incidence, and the colour is that of its mirror reflection in daylight. They and ε are means over polarisations. The film is free-standing and has that mean ε, and the sunlight is AM1.5G. The sphere is far smaller than the wavelength, and a value for a range is a mean over photon energy.", "The lowest plasmon is taken as the first energy at which ε₁ rises through zero with an ε₂ under 2, or under 5 if that zero is sharp. The strongest peak of energy loss can lie far higher. Over 8 eV ε₁ often grazes zero, so the plasmon can be many eV wide, and another zero could have counted. Its energy hasn't been tested against measurement."], "values": {"unscreened_plasma_energy_of_free_electrons_eV": 5.93, "least_unscreened_plasma_energy_over_polarisations_eV": 5.85, "polarisation_of_plasmon_and_onset": "none, as they are those of the mean ε", "lowest_plasmon_eV": 11.5, "interband_onset_eV": null, "reflectance_percent": {"450 nm": 89, "550 nm": 88, "633 nm": 88, "650 nm": 88}, "permittivity_at_633_nm": {"ε1": -35, "ε2": 15}, "interband_ε2": {"0.5 eV": 156, "0.75 eV": 128, "1 eV": 74, "1.25 eV": 48, "1.5 eV": 39, "2 eV": 14, "3 eV": 3.6, "5 eV": 0.65}, "plasmonic_quality_−ε1/ε2_at_633_nm": 2.3, "colour_CIELAB": {"L*": 95, "a*": 0, "b*": 0, "C*": 0}, "sunlight_absorbed_by_an_opaque_piece_percent": 13, "daylight_through_a_10_nm_film_percent": 19, "width_of_hyperbolic_range_eV": 0.0, "absorption_of_a_small_sphere_in_water_um2_per_um3": {"400 to 700 nm": 4.9, "700 to 1350 nm": 1.4}, "mean_interband_ε2_from_800_to_2500_nm": 85}, "structure": {"cell": {"a": 6.246, "c": 5.071}, "sites": [["Mg", "1a", 0, 0, 0], ["Mg", "3j", 0.4977, 0.5023, 0], ["Mg", "3k", 0.8338, 0.1662, 0.5], ["Ga", "1d", "1/3", "2/3", 0.5]], "relaxed_in": "r²SCAN", "starting_structure": "a calculated one from the Materials Project"}, "ground_state": {"method": "r²SCAN", "program": "dft", "energy_above_hull_meV_per_atom": 37, "magnetic_order": "none"}, "notes_on_the_results": {"notes": ["The free electrons' plasma energy is 5.93 eV (5.8 across c and 6.1 along c). With the transitions between bands, the lowest plasmon lies at 11.50 eV, where the mean ε₁ rises through zero and ε₂, with the free electrons' part, is 0.07.", "The mean ε₂ of the transitions between bands is already over 1 at 0.3 eV, the lowest energy that is looked at, so no onset is given. But it falls under 1 higher up. Counting only energies below 5 eV, it stays there longest from 4.40 eV, and that stretch lasts up to 20 eV, as far as is looked. A clear window, in which it stays under 1 just above the plasmon, is looked for only where the plasmon lies under 5 eV.", "The absorption of a small sphere of it in water has no strong, clear peak between 0.5 and 5 eV, but rises to 214 μm² per μm³ by 5 eV. The sphere's plasmon needs ε₁ near −3.5 and a small ε₂."]}, "run_times": {"this_property": ["r²SCAN single point with independent-particle optics (8 atoms, 441 k-points, 96 bands, k·p interpolation between the k-points): 69 s on 4 vCPUs (Intel Xeon)."]}}